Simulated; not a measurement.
{"formula": "Gd5Pt2In4", "space_group": "Pbam", "property": "magnetic moments under pressure", "method": {"name": "r²SCAN, from cells of slightly less and more volume with the shape and atoms relaxed, at 0 K", "program": "dft", "known_error": "In our tests of r²SCAN on three strongly magnetic metals, the net moment's fall with pressure was within 12% of the measured one in two of them, but three times too small in YFe₂, and in 29 crystals whose d ln m/d ln V was 1 or more, another meta-GGA found no magnetic order in half, and typically differed by a factor of two in the rest."}, "notes": ["The values leave out spin–orbit coupling.", "The remaining notes are on the crystal's structure and ground state.", "r²SCAN can choose the wrong magnetic order in a metal."], "caution": "The crystal's structure or ground state is in some doubt; see the notes after the results.", "structure": {"cell": {"a": 8.1, "b": 18.402, "c": 3.671}, "sites": [["Gd", "2a", 0, 0, 0], ["Gd", "4g", 0.1224, 0.4174, 0], ["Gd", "4g", 0.2472, 0.2225, 0], ["Pt", "4h", 0.0261, 0.3047, 0.5], ["In", "4h", 0.0675, 0.8505, 0.5], ["In", "4h", 0.2086, 0.57, 0.5]], "relaxed_in": "r²SCAN", "starting_structure": "a calculated one from the Open Quantum Materials Database"}, "values": {"log_moment_slope_with_log_volume": 0.01, "hydrostatic_bulk_modulus_GPa": 72.8}, "ground_state": {"method": "r²SCAN", "program": "dft", "energy_above_hull_meV_per_atom": 0, "magnetic_order": "ferrimagnetic", "kind_of_order_is_decided_in_this_method": false}, "notes_on_the_results": {"notes": ["With 2% less and more volume (steps of 0.02 in ln V), and the shape and atoms relaxed, in the same magnetic order, the pressure changes by +1.52 and −1.39 GPa, which is a bulk modulus of 72.8 GPa. Each 1% of volume changes a by 0.35%, b by 0.29% and c by 0.36%.", "The integral of the spin density's size, which is 3.42 μB per atom, changes by −0.03% when squeezed and by +0.02% when stretched, so d ln m/d ln V is 0.01. The net moment changes by +0.014 and −0.018 μB per formula unit.", "The remaining notes are on the crystal's structure and ground state.", "The magnetic order is undecided, since the lowest states are too close to rank with confidence."]}, "run_times": {"this_property": ["r²SCAN relaxation in a fixed cell, 8 runs (22 atoms, 180 k-points, spin-polarised): from 2.5 min (2 steps) to 5.5 min (4 steps) on 16 vCPUs (Intel Xeon), summing to 34 min."]}}